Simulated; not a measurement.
{"material": "amorphous Ge₀.₉Ta₀.₁O₁.₇₆N₀.₂ on GaN", "family": "amorphous insulators on GaN and silicon carbide", "design": {"channel": "GaN", "host": "Ge", "guest": "Ta", "share": 0.1, "nitrogen": 0.1}, "what": "one periodic stack of amorphous Ge₀.₉Ta₀.₁O₁.₇₆N₀.₂ and GaN(0001), with two interfaces", "formula": "Ga120Ta4Ge36H18N128O79", "method": "Quenched from the melt with the learned potential PET-MAD, and partly relaxed in r²SCAN with the channel's inner planes held. The barriers use this stack's line-up, HSE06 edges for the channel, and dielectric-dependent PBE0 edges for the vibrating glass. The channel is two mirrored halves, whose backs are capped with hydrogen and face each other across a gap.", "check_against_measurements": {"summary": "Barriers for holes were compared with 18 photoemission values from three groups, mostly of simple oxides on GaN. A change of insulator within one group's values was 0.63 eV off, against 1.03 eV for predicting no change, but among the metal oxides alone it was hardly better than predicting no change. Barriers for electrons failed the same check (1.6 eV off, no better than no change), and oxynitrides, the interface's own dipole and the other properties are unchecked.", "properties": {"barrier for holes": {"bar": "missed, with an error in a change of 0.63 eV, where 0.5 was allowed and predicting no change gives 1.03", "least_change_taken_as_resolved": "0.65 eV"}}, "failed": {"barrier for electrons": "an error in a change of 1.63 eV, against a bar of 0.50 and 1.60 for predicting no change"}}, "caveats": ["By our own rule, a cell is partly crystallised if its cations' strongest Bragg peak is over half a perfect crystal's. Glassy ones have 0.15 to 0.4 of it, and some lie between.", "The hybrid's gaps of these glasses can miss those of real films by about 2 eV either way. Silica's is 9.9 eV against a measured 8.9 (Afanas'ev and Stesmans, 2000), and MgO's barriers on GaN are 2.3 eV for holes and 0.1 for electrons, against a measured 1.2 and 2.8 (Supardan and colleagues, 2019)."], "caution": "Some of these results are doubtful; see the notes after them.", "quench_ps": 14.7, "partly_crystallised": false, "strongest_bragg_peak_of_the_cations": 0.297, "barriers_ev": {"electrons": 1.272, "holes": 1.331}, "r2scan_gap_at_one_k_point_ev": 1.627, "largest_force_left_ev_angstrom": 0.111, "structure_from_learned_potential": {"lattice_angstrom": [[9.567, 5.524, 0.0], [-9.567, 5.524, 0.0], [0.0, 0.0, 47.385]], "sites_fractional": [["Ga", 0.0049, 0.5028, 0.593], ["Ga", 0.167, 0.8362, 0.5921], ["Ga", 0.0, 0.0054, 0.5883], ["Ga", 0.1707, 0.3407, 0.5888], ["Ga", 0.333, 0.6705, 0.5915], ["Ga", 0.3356, 0.1676, 0.5901], ["Ga", 0.4966, 0.4966, 0.593], ["Ga", 0.6544, 0.8199, 0.5934], ["Ga", 0.4947, 0.9999, 0.593], ["Ga", 0.6741, 0.3505, 0.5923], ["Ga", 0.8343, 0.6721, 0.5892], ["Ga", 0.8355, 0.1673, 0.5946], ["N", 0.1658, 0.6698, 0.5787], ["N", 0.3314, 0.9983, 0.5776], ["N", 0.1688, 0.1707, 0.5775], ["N", 0.3365, 0.5059, 0.5775], ["N", 0.5005, 0.8376, 0.5784], ["N", 0.5017, 0.3344, 0.5772], ["N", 0.6638, 0.6614, 0.5778], ["N", 0.8248, 0.9946, 0.5799], ["N", 0.6683, 0.1725, 0.5825], ["N", 0.8423, 0.5083, 0.5782], ["N", 0.0014, 0.8386, 0.5777], ["N", 0.9973, 0.3325, 0.5784], ["Ga", 0.1664, 0.6668, 0.5376], ["Ga", 0.3332, 0.9993, 0.537], ["Ga", 0.1679, 0.1676, 0.5364], ["Ga", 0.3348, 0.5014, 0.5369], ["Ga", 0.5001, 0.8339, 0.5375], ["Ga", 0.5005, 0.3341, 0.537], ["Ga", 0.6654, 0.6656, 0.5371], ["Ga", 0.8306, 0.9989, 0.5378], ["Ga", 0.6667, 0.1674, 0.5388], ["Ga", 0.8347, 0.5006, 0.5371], ["Ga", 0.0008, 0.8337, 0.5366], ["Ga", 0.9988, 0.3331, 0.5374], ["N", 0.0, 0.5, 0.5238], ["N", 0.1667, 0.8333, 0.5238], ["N", 0.0, 0.0, 0.5238], ["N", 0.1667, 0.3333, 0.5238], ["N", 0.3333, 0.6667, 0.5238], ["N", 0.3333, 0.1667, 0.5238], ["N", 0.5, 0.5, 0.5238], ["N", 0.6667, 0.8333, 0.5238], ["N", 0.5, 0.0, 0.5238], ["N", 0.6667, 0.3333, 0.5238], ["N", 0.8333, 0.6667, 0.5238], ["N", 0.8333, 0.1667, 0.5238], ["Ga", 0.0, 0.5, 0.4825], ["Ga", 0.1667, 0.8333, 0.4825], ["Ga", 0.0, 0.0, 0.4825], ["Ga", 0.1667, 0.3333, 0.4825], ["Ga", 0.3333, 0.6667, 0.4825], ["Ga", 0.3333, 0.1667, 0.4825], ["Ga", 0.5, 0.5, 0.4825], ["Ga", 0.6667, 0.8333, 0.4825], ["Ga", 0.5, 0.0, 0.4825], ["Ga", 0.6667, 0.3333, 0.4825], ["Ga", 0.8333, 0.6667, 0.4825], ["Ga", 0.8333, 0.1667, 0.4825], ["N", 0.1667, 0.6667, 0.469], ["N", 0.3333, 1.0, 0.469], ["N", 0.1667, 0.1667, 0.469], ["N", 0.3333, 0.5, 0.469], ["N", 0.5, 0.8333, 0.469], ["N", 0.5, 0.3333, 0.469], ["N", 0.6667, 0.6667, 0.469], ["N", 0.8333, 1.0, 0.469], ["N", 0.6667, 0.1667, 0.469], ["N", 0.8333, 0.5, 0.469], ["N", 0.0, 0.8333, 0.469], ["N", 1.0, 0.3333, 0.469], ["Ga", 0.1667, 0.6667, 0.4277], ["Ga", 0.3333, 1.0, 0.4277], ["Ga", 0.1667, 0.1667, 0.4277], ["Ga", 0.3333, 0.5, 0.4277], ["Ga", 0.5, 0.8333, 0.4277], ["Ga", 0.5, 0.3333, 0.4277], ["Ga", 0.6667, 0.6667, 0.4277], ["Ga", 0.8333, 1.0, 0.4277], ["Ga", 0.6667, 0.1667, 0.4277], ["Ga", 0.8333, 0.5, 0.4277], ["Ga", 0.0, 0.8333, 0.4277], ["Ga", 1.0, 0.3333, 0.4277], ["N", 0.0, 0.5, 0.4142], ["N", 0.1667, 0.8333, 0.4142], ["N", 0.0, 0.0, 0.4142], ["N", 0.1667, 0.3333, 0.4142], ["N", 0.3333, 0.6667, 0.4142], ["N", 0.3333, 0.1667, 0.4142], ["N", 0.5, 0.5, 0.4142], ["N", 0.6667, 0.8333, 0.4142], ["N", 0.5, 0.0, 0.4142], ["N", 0.6667, 0.3333, 0.4142], ["N", 0.8333, 0.6667, 0.4142], ["N", 0.8333, 0.1667, 0.4142], ["Ga", 0.0, 0.5, 0.3729], ["Ga", 0.1667, 0.8333, 0.3729], ["Ga", 0.0, 0.0, 0.3729], ["Ga", 0.1667, 0.3333, 0.3729], ["Ga", 0.3333, 0.6667, 0.3729], ["Ga", 0.3333, 0.1667, 0.3729], ["Ga", 0.5, 0.5, 0.3729], ["Ga", 0.6667, 0.8333, 0.3729], ["Ga", 0.5, 0.0, 0.3729], ["Ga", 0.6667, 0.3333, 0.3729], ["Ga", 0.8333, 0.6667, 0.3729], ["Ga", 0.8333, 0.1667, 0.3729], ["N", 0.1667, 0.6667, 0.3594], ["N", 0.3333, 1.0, 0.3594], ["N", 0.1667, 0.1667, 0.3594], ["N", 0.3333, 0.5, 0.3594], ["N", 0.5, 0.8333, 0.3594], ["N", 0.5, 0.3333, 0.3594], ["N", 0.6667, 0.6667, 0.3594], ["N", 0.8333, 1.0, 0.3594], ["N", 0.6667, 0.1667, 0.3594], ["N", 0.8333, 0.5, 0.3594], ["N", 0.0, 0.8333, 0.3594], ["N", 1.0, 0.3333, 0.3594], ["H", 0.3333, 1.0, 0.3378], ["H", 0.1667, 0.1667, 0.3378], ["H", 0.3333, 0.5, 0.3378], ["H", 0.5, 0.8333, 0.3378], ["H", 0.6667, 0.6667, 0.3378], ["H", 0.6667, 0.1667, 0.3378], ["H", 0.8333, 0.5, 0.3378], ["H", 0.0, 0.8333, 0.3378], ["H", 1.0, 0.3333, 0.3378], ["Ga", 0.0024, 0.4962, 0.9979], ["Ga", 0.1687, 0.8286, 0.0005], ["Ga", 0.9982, 0.9936, 0.0016], ["Ga", 0.1656, 0.3252, 0.999], ["Ga", 0.3379, 0.6616, 0.9982], ["Ga", 0.3339, 0.164, 0.9998], ["Ga", 0.5116, 0.4962, 0.0001], ["Ga", 0.6645, 0.8325, 0.0007], ["Ga", 0.4948, 0.9952, 0.002], ["Ga", 0.6676, 0.325, 0.0006], ["Ga", 0.8157, 0.6516, 0.0008], ["Ga", 0.8307, 0.1588, 0.9999], ["N", 0.1699, 0.6606, 0.0127], ["N", 0.3306, 0.9981, 0.0146], ["N", 0.1655, 0.1604, 0.0138], ["N", 0.3378, 0.4929, 0.0116], ["N", 0.498, 0.8302, 0.0139], ["N", 0.5024, 0.3281, 0.0143], ["N", 0.6642, 0.6696, 0.0155], ["N", 0.8316, 0.9957, 0.0144], ["N", 0.6655, 0.1591, 0.0145], ["N", 0.8356, 0.4964, 0.0129], ["N", 0.9934, 0.8205, 0.012], ["N", 0.9978, 0.3281, 0.0125], ["Ga", 0.1673, 0.6654, 0.0541], ["Ga", 0.3331, 0.0005, 0.0552], ["Ga", 0.167, 0.1664, 0.0547], ["Ga", 0.3342, 0.4992, 0.0537], ["Ga", 0.4996, 0.8326, 0.0548], ["Ga", 0.5002, 0.3326, 0.0549], ["Ga", 0.6664, 0.6674, 0.0558], ["Ga", 0.8327, 0.9997, 0.0551], ["Ga", 0.6669, 0.1659, 0.0551], ["Ga", 0.8344, 0.4997, 0.0544], ["Ga", 0.9991, 0.8313, 0.0543], ["Ga", 0.9996, 0.3327, 0.054], ["N", 0.0, 0.5, 0.0683], ["N", 0.1667, 0.8333, 0.0683], ["N", 0.0, 0.0, 0.0683], ["N", 0.1667, 0.3333, 0.0683], ["N", 0.3333, 0.6667, 0.0683], ["N", 0.3333, 0.1667, 0.0683], ["N", 0.5, 0.5, 0.0683], ["N", 0.6667, 0.8333, 0.0683], ["N", 0.5, 0.0, 0.0683], ["N", 0.6667, 0.3333, 0.0683], ["N", 0.8333, 0.6667, 0.0683], ["N", 0.8333, 0.1667, 0.0683], ["Ga", 0.0, 0.5, 0.1096], ["Ga", 0.1667, 0.8333, 0.1096], ["Ga", 0.0, 0.0, 0.1096], ["Ga", 0.1667, 0.3333, 0.1096], ["Ga", 0.3333, 0.6667, 0.1096], ["Ga", 0.3333, 0.1667, 0.1096], ["Ga", 0.5, 0.5, 0.1096], ["Ga", 0.6667, 0.8333, 0.1096], ["Ga", 0.5, 0.0, 0.1096], ["Ga", 0.6667, 0.3333, 0.1096], ["Ga", 0.8333, 0.6667, 0.1096], ["Ga", 0.8333, 0.1667, 0.1096], ["N", 0.1667, 0.6667, 0.1231], ["N", 0.3333, 1.0, 0.1231], ["N", 0.1667, 0.1667, 0.1231], ["N", 0.3333, 0.5, 0.1231], ["N", 0.5, 0.8333, 0.1231], ["N", 0.5, 0.3333, 0.1231], ["N", 0.6667, 0.6667, 0.1231], ["N", 0.8333, 1.0, 0.1231], ["N", 0.6667, 0.1667, 0.1231], ["N", 0.8333, 0.5, 0.1231], ["N", 0.0, 0.8333, 0.1231], ["N", 1.0, 0.3333, 0.1231], ["Ga", 0.1667, 0.6667, 0.1644], ["Ga", 0.3333, 1.0, 0.1644], ["Ga", 0.1667, 0.1667, 0.1644], ["Ga", 0.3333, 0.5, 0.1644], ["Ga", 0.5, 0.8333, 0.1644], ["Ga", 0.5, 0.3333, 0.1644], ["Ga", 0.6667, 0.6667, 0.1644], ["Ga", 0.8333, 1.0, 0.1644], ["Ga", 0.6667, 0.1667, 0.1644], ["Ga", 0.8333, 0.5, 0.1644], ["Ga", 0.0, 0.8333, 0.1644], ["Ga", 1.0, 0.3333, 0.1644], ["N", 0.0, 0.5, 0.1779], ["N", 0.1667, 0.8333, 0.1779], ["N", 0.0, 0.0, 0.1779], ["N", 0.1667, 0.3333, 0.1779], ["N", 0.3333, 0.6667, 0.1779], ["N", 0.3333, 0.1667, 0.1779], ["N", 0.5, 0.5, 0.1779], ["N", 0.6667, 0.8333, 0.1779], ["N", 0.5, 0.0, 0.1779], ["N", 0.6667, 0.3333, 0.1779], ["N", 0.8333, 0.6667, 0.1779], ["N", 0.8333, 0.1667, 0.1779], ["Ga", 0.0, 0.5, 0.2192], ["Ga", 0.1667, 0.8333, 0.2192], ["Ga", 0.0, 0.0, 0.2192], ["Ga", 0.1667, 0.3333, 0.2192], ["Ga", 0.3333, 0.6667, 0.2192], ["Ga", 0.3333, 0.1667, 0.2192], ["Ga", 0.5, 0.5, 0.2192], ["Ga", 0.6667, 0.8333, 0.2192], ["Ga", 0.5, 0.0, 0.2192], ["Ga", 0.6667, 0.3333, 0.2192], ["Ga", 0.8333, 0.6667, 0.2192], ["Ga", 0.8333, 0.1667, 0.2192], ["N", 0.1667, 0.6667, 0.2327], ["N", 0.3333, 1.0, 0.2327], ["N", 0.1667, 0.1667, 0.2327], ["N", 0.3333, 0.5, 0.2327], ["N", 0.5, 0.8333, 0.2327], ["N", 0.5, 0.3333, 0.2327], ["N", 0.6667, 0.6667, 0.2327], ["N", 0.8333, 1.0, 0.2327], ["N", 0.6667, 0.1667, 0.2327], ["N", 0.8333, 0.5, 0.2327], ["N", 0.0, 0.8333, 0.2327], ["N", 1.0, 0.3333, 0.2327], ["H", 0.3333, 1.0, 0.2543], ["H", 0.1667, 0.1667, 0.2543], ["H", 0.3333, 0.5, 0.2543], ["H", 0.5, 0.8333, 0.2543], ["H", 0.6667, 0.6667, 0.2543], ["H", 0.6667, 0.1667, 0.2543], ["H", 0.8333, 0.5, 0.2543], ["H", 0.0, 0.8333, 0.2543], ["H", 1.0, 0.3333, 0.2543], ["O", 0.1947, 0.8501, 0.9629], ["Ge", 0.6513, 0.1434, 0.9472], ["Ta", 0.489, 0.9906, 0.6684], ["O", 0.6654, 0.1562, 0.7474], ["Ge", 0.1257, 0.2669, 0.9272], ["O", 0.6514, 0.538, 0.9706], ["O", 0.5905, 0.7227, 0.6277], ["O", 0.4235, 0.3174, 0.6757], ["O", 0.8697, 0.8159, 0.7328], ["O", 0.4149, 0.4085, 0.6277], ["O", 0.9996, 0.1018, 0.8035], ["O", 0.4351, 0.8465, 0.9183], ["O", 0.7808, 0.1069, 0.9611], ["Ge", 0.3064, 0.53, 0.7962], ["Ge", 0.7489, 0.4972, 0.8509], ["O", 0.9049, 0.2801, 0.8297], ["Ge", 0.013, 0.8664, 0.6443], ["O", 0.1644, 0.3996, 0.9019], ["Ge", 0.8594, 0.6953, 0.9009], ["Ta", 0.5262, 0.0953, 0.7728], ["N", 0.1225, 0.4019, 0.7964], ["Ge", 0.4136, 0.7377, 0.853], ["N", 0.2397, 0.218, 0.9072], ["O", 0.0277, 0.496, 0.9595], ["O", 0.8969, 0.5927, 0.672], ["O", 0.4503, 0.9527, 0.6308], ["O", 0.7186, 0.3321, 0.8616], ["Ge", 0.5542, 0.5986, 0.883], ["O", 0.0611, 0.5116, 0.7385], ["N", 0.6338, 0.1847, 0.8084], ["Ge", 0.0276, 0.782, 0.8416], ["Ge", 0.5118, 0.7543, 0.9367], ["Ge", 0.5296, 0.4623, 0.7643], ["O", 0.3472, 0.2066, 0.9627], ["O", 0.9101, 0.0638, 0.7029], ["O", 0.6326, 0.1339, 0.9108], ["N", 0.6611, 0.4319, 0.628], ["O", 0.7033, 0.5938, 0.7626], ["O", 0.1527, 0.3315, 0.628], ["Ge", 0.37, 0.1999, 0.9267], ["Ge", 0.5009, 0.2857, 0.6438], ["O", 0.9532, 0.1381, 0.9177], ["Ge", 0.9751, 0.9508, 0.7104], ["N", 0.849, 0.5827, 0.9303], ["O", 0.3936, 0.6744, 0.8184], ["O", 0.8961, 0.3471, 0.6841], ["Ge", 0.2522, 0.3413, 0.8792], ["Ta", 0.8019, 0.1074, 0.729], ["Ge", 0.4518, 0.6894, 0.6508], ["O", 0.3412, 0.9807, 0.69], ["O", 0.6714, 0.0965, 0.6968], ["O", 0.3558, 0.1493, 0.6279], ["O", 0.0195, 0.0208, 0.6293], ["O", 0.6657, 0.3676, 0.7082], ["N", 0.5916, 0.1952, 0.6578], ["O", 0.0162, 0.7581, 0.8824], ["O", 0.517, 0.8351, 0.6735], ["Ge", 0.7335, 0.2044, 0.842], ["Ta", 0.8401, 0.9698, 0.9361], ["O", 0.2691, 0.6196, 0.8724], ["O", 0.5612, 0.3166, 0.7709], ["Ge", 0.0067, 0.5663, 0.9292], ["O", 0.1821, 0.7709, 0.8484], ["O", 0.8691, 0.4377, 0.7802], ["O", 0.5358, 0.3535, 0.9187], ["O", 0.8615, 0.1484, 0.6338], ["Ge", 0.3161, 0.8883, 0.9364], ["O", 0.146, 0.2308, 0.6732], ["Ge", 0.1757, 0.6611, 0.7203], ["Ge", 0.714, 0.2715, 0.6858], ["Ge", 0.4419, 0.7628, 0.7541], ["Ge", 0.7549, 0.5736, 0.6524], ["O", 0.7398, 0.9508, 0.7484], ["O", 0.928, 0.8731, 0.847], ["O", 0.0699, 0.8684, 0.8066], ["O", 0.3109, 0.6556, 0.6294], ["O", 0.6628, 0.8257, 0.9607], ["O", 0.9639, 0.9861, 0.9641], ["Ge", 0.9963, 0.5116, 0.6663], ["Ge", 0.5934, 0.9844, 0.8898], ["O", 0.4047, 0.4479, 0.7885], ["O", 0.3715, 0.6734, 0.9604], ["O", 0.6561, 0.4619, 0.8186], ["O", 0.9724, 0.8676, 0.6787], ["O", 0.5575, 0.7008, 0.7512], ["O", 0.9162, 0.5971, 0.8369], ["Ge", 0.6765, 0.4416, 0.9427], ["O", 0.8485, 0.7249, 0.6294], ["O", 0.4881, 0.9109, 0.7752], ["O", 0.8621, 0.8404, 0.915], ["O", 0.3657, 0.0507, 0.75], ["O", 0.3613, 0.7701, 0.7226], ["O", 0.1397, 0.8382, 0.631], ["O", 0.9383, 0.246, 0.7516], ["O", 0.9986, 0.5098, 0.8936], ["Ge", 0.1403, 0.6688, 0.8799], ["O", 0.7912, 0.8332, 0.7932], ["O", 0.5666, 0.7392, 0.8638], ["O", 0.9913, 0.4763, 0.631], ["O", 0.5166, 0.617, 0.9183], ["O", 0.3454, 0.0349, 0.9166], ["O", 0.1506, 0.0473, 0.7201], ["O", 0.153, 0.6106, 0.6843], ["Ge", 0.0208, 0.1765, 0.6457], ["O", 0.4201, 0.4503, 0.8664], ["Ge", 0.0054, 0.4092, 0.7694], ["Ge", 0.7044, 0.3688, 0.7958], ["Ge", 0.2505, 0.9655, 0.7224], ["O", 0.3723, 0.5384, 0.6731], ["O", 0.6686, 0.9069, 0.9116], ["Ge", 0.9487, 0.9282, 0.8116], ["O", 0.4902, 0.0055, 0.9624], ["O", 0.4593, 0.9092, 0.8632], ["O", 0.1458, 0.3158, 0.9614], ["O", 0.294, 0.6195, 0.767], ["O", 0.1623, 0.2715, 0.8476], ["O", 0.1718, 0.7257, 0.9176], ["O", 0.6491, 0.5846, 0.6791], ["Ge", 0.5543, 0.4345, 0.7006], ["Ge", 0.2979, 0.3759, 0.6562], ["N", 0.6918, 0.3088, 0.9616], ["Ge", 0.7408, 0.7741, 0.759], ["Ge", 0.0446, 0.2564, 0.8217], ["O", 0.7243, 0.0736, 0.8633], ["N", 0.7124, 0.5917, 0.8776], ["O", 0.4583, 0.4282, 0.7295], ["O", 0.1282, 0.7886, 0.7266]]}, "structure_after_r2scan": {"lattice_angstrom": [[9.567, 5.524, 0.0], [-9.567, 5.524, 0.0], [0.0, 0.0, 47.385]], "sites_fractional": [["Ga", 0.0052, 0.5032, 0.5931], ["Ga", 0.1678, 0.8368, 0.5924], ["Ga", 0.0004, 0.0064, 0.5889], ["Ga", 0.171, 0.3412, 0.589], ["Ga", 0.3336, 0.6714, 0.5918], ["Ga", 0.3356, 0.1676, 0.5903], ["Ga", 0.4965, 0.4963, 0.593], ["Ga", 0.6552, 0.8211, 0.5936], ["Ga", 0.4961, 0.0008, 0.593], ["Ga", 0.6747, 0.3515, 0.5927], ["Ga", 0.8348, 0.6734, 0.5894], ["Ga", 0.836, 0.168, 0.5948], ["N", 0.1663, 0.6703, 0.5788], ["N", 0.3322, 0.9989, 0.5777], ["N", 0.1689, 0.1711, 0.5777], ["N", 0.3366, 0.5065, 0.5776], ["N", 0.5012, 0.8381, 0.5785], ["N", 0.502, 0.3345, 0.5773], ["N", 0.6639, 0.6622, 0.578], ["N", 0.8256, 0.9955, 0.5801], ["N", 0.6693, 0.1738, 0.5824], ["N", 0.8429, 0.5095, 0.5784], ["N", 0.0021, 0.8399, 0.5778], ["N", 0.9978, 0.3333, 0.5785], ["Ga", 0.1665, 0.667, 0.5377], ["Ga", 0.3332, 0.9993, 0.5371], ["Ga", 0.1678, 0.1676, 0.5366], ["Ga", 0.3348, 0.5016, 0.537], ["Ga", 0.5002, 0.834, 0.5376], ["Ga", 0.5005, 0.334, 0.537], ["Ga", 0.6654, 0.6657, 0.5371], ["Ga", 0.8307, 0.9989, 0.5379], ["Ga", 0.6669, 0.1677, 0.5388], ["Ga", 0.8348, 0.5009, 0.5372], ["Ga", 0.001, 0.834, 0.5367], ["Ga", 0.9989, 0.3333, 0.5374], ["N", 0.0, 0.5, 0.5238], ["N", 0.1667, 0.8333, 0.5238], ["N", 0.0, 0.0, 0.5238], ["N", 0.1667, 0.3333, 0.5238], ["N", 0.3333, 0.6667, 0.5238], ["N", 0.3333, 0.1667, 0.5238], ["N", 0.5, 0.5, 0.5238], ["N", 0.6667, 0.8333, 0.5238], ["N", 0.5, 0.0, 0.5238], ["N", 0.6667, 0.3333, 0.5238], ["N", 0.8333, 0.6667, 0.5238], ["N", 0.8333, 0.1667, 0.5238], ["Ga", 0.0, 0.5, 0.4825], ["Ga", 0.1667, 0.8333, 0.4825], ["Ga", 0.0, 0.0, 0.4825], ["Ga", 0.1667, 0.3333, 0.4825], ["Ga", 0.3333, 0.6667, 0.4825], ["Ga", 0.3333, 0.1667, 0.4825], ["Ga", 0.5, 0.5, 0.4825], ["Ga", 0.6667, 0.8333, 0.4825], ["Ga", 0.5, 0.0, 0.4825], ["Ga", 0.6667, 0.3333, 0.4825], ["Ga", 0.8333, 0.6667, 0.4825], ["Ga", 0.8333, 0.1667, 0.4825], ["N", 0.1667, 0.6667, 0.469], ["N", 0.3333, 1.0, 0.469], ["N", 0.1667, 0.1667, 0.469], ["N", 0.3333, 0.5, 0.469], ["N", 0.5, 0.8333, 0.469], ["N", 0.5, 0.3333, 0.469], ["N", 0.6667, 0.6667, 0.469], ["N", 0.8333, 1.0, 0.469], ["N", 0.6667, 0.1667, 0.469], ["N", 0.8333, 0.5, 0.469], ["N", 0.0, 0.8333, 0.469], ["N", 1.0, 0.3333, 0.469], ["Ga", 0.1667, 0.6667, 0.4277], ["Ga", 0.3333, 1.0, 0.4277], ["Ga", 0.1667, 0.1667, 0.4277], ["Ga", 0.3333, 0.5, 0.4277], ["Ga", 0.5, 0.8333, 0.4277], ["Ga", 0.5, 0.3333, 0.4277], ["Ga", 0.6667, 0.6667, 0.4277], ["Ga", 0.8333, 1.0, 0.4277], ["Ga", 0.6667, 0.1667, 0.4277], ["Ga", 0.8333, 0.5, 0.4277], ["Ga", 0.0, 0.8333, 0.4277], ["Ga", 1.0, 0.3333, 0.4277], ["N", 0.0, 0.5, 0.4142], ["N", 0.1667, 0.8333, 0.4142], ["N", 0.0, 0.0, 0.4142], ["N", 0.1667, 0.3333, 0.4142], ["N", 0.3333, 0.6667, 0.4142], ["N", 0.3333, 0.1667, 0.4142], ["N", 0.5, 0.5, 0.4142], ["N", 0.6667, 0.8333, 0.4142], ["N", 0.5, 0.0, 0.4142], ["N", 0.6667, 0.3333, 0.4142], ["N", 0.8333, 0.6667, 0.4142], ["N", 0.8333, 0.1667, 0.4142], ["Ga", 0.0, 0.5, 0.3729], ["Ga", 0.1667, 0.8333, 0.3729], ["Ga", 0.0, 0.0, 0.3729], ["Ga", 0.1667, 0.3333, 0.3729], ["Ga", 0.3333, 0.6667, 0.3729], ["Ga", 0.3333, 0.1667, 0.3729], ["Ga", 0.5, 0.5, 0.3729], ["Ga", 0.6667, 0.8333, 0.3729], ["Ga", 0.5, 0.0, 0.3729], ["Ga", 0.6667, 0.3333, 0.3729], ["Ga", 0.8333, 0.6667, 0.3729], ["Ga", 0.8333, 0.1667, 0.3729], ["N", 0.1667, 0.6667, 0.3594], ["N", 0.3333, 1.0, 0.3594], ["N", 0.1667, 0.1667, 0.3594], ["N", 0.3333, 0.5, 0.3594], ["N", 0.5, 0.8333, 0.3594], ["N", 0.5, 0.3333, 0.3594], ["N", 0.6667, 0.6667, 0.3594], ["N", 0.8333, 1.0, 0.3594], ["N", 0.6667, 0.1667, 0.3594], ["N", 0.8333, 0.5, 0.3594], ["N", 0.0, 0.8333, 0.3594], ["N", 1.0, 0.3333, 0.3594], ["H", 0.3333, 1.0, 0.3378], ["H", 0.1667, 0.1667, 0.3378], ["H", 0.3333, 0.5, 0.3378], ["H", 0.5, 0.8333, 0.3378], ["H", 0.6667, 0.6667, 0.3378], ["H", 0.6667, 0.1667, 0.3378], ["H", 0.8333, 0.5, 0.3378], ["H", 0.0, 0.8333, 0.3378], ["H", 1.0, 0.3333, 0.3378], ["Ga", 0.0025, 0.4984, 0.998], ["Ga", 0.1687, 0.8306, 0.0005], ["Ga", 0.9981, 0.9953, 0.0017], ["Ga", 0.1658, 0.3272, 0.9991], ["Ga", 0.3379, 0.6637, 0.9983], ["Ga", 0.3341, 0.1663, 0.9998], ["Ga", 0.5119, 0.498, 0.0001], ["Ga", 0.6643, 0.8339, 0.0008], ["Ga", 0.4949, 0.9969, 0.002], ["Ga", 0.668, 0.3271, 0.0006], ["Ga", 0.8158, 0.6535, 0.0006], ["Ga", 0.8307, 0.1606, 1.0], ["N", 0.17, 0.6624, 0.0127], ["N", 0.3311, 0.0001, 0.0145], ["N", 0.1656, 0.1621, 0.0137], ["N", 0.3379, 0.4948, 0.0115], ["N", 0.4982, 0.8321, 0.0139], ["N", 0.5027, 0.3298, 0.0143], ["N", 0.6644, 0.6712, 0.0155], ["N", 0.8315, 0.9974, 0.0145], ["N", 0.6658, 0.1608, 0.0145], ["N", 0.8357, 0.4983, 0.0129], ["N", 0.9937, 0.8225, 0.012], ["N", 0.998, 0.33, 0.0125], ["Ga", 0.1673, 0.6657, 0.054], ["Ga", 0.3332, 0.0008, 0.0551], ["Ga", 0.167, 0.1667, 0.0546], ["Ga", 0.3343, 0.4995, 0.0537], ["Ga", 0.4996, 0.8329, 0.0548], ["Ga", 0.5002, 0.3328, 0.0549], ["Ga", 0.6664, 0.6676, 0.0557], ["Ga", 0.8326, 0.9999, 0.0551], ["Ga", 0.6668, 0.166, 0.0551], ["Ga", 0.8344, 0.5, 0.0544], ["Ga", 0.9989, 0.8314, 0.0542], ["Ga", 0.9995, 0.333, 0.054], ["N", 0.0, 0.5, 0.0683], ["N", 0.1667, 0.8333, 0.0683], ["N", 0.0, 0.0, 0.0683], ["N", 0.1667, 0.3333, 0.0683], ["N", 0.3333, 0.6667, 0.0683], ["N", 0.3333, 0.1667, 0.0683], ["N", 0.5, 0.5, 0.0683], ["N", 0.6667, 0.8333, 0.0683], ["N", 0.5, 0.0, 0.0683], ["N", 0.6667, 0.3333, 0.0683], ["N", 0.8333, 0.6667, 0.0683], ["N", 0.8333, 0.1667, 0.0683], ["Ga", 0.0, 0.5, 0.1096], ["Ga", 0.1667, 0.8333, 0.1096], ["Ga", 0.0, 0.0, 0.1096], ["Ga", 0.1667, 0.3333, 0.1096], ["Ga", 0.3333, 0.6667, 0.1096], ["Ga", 0.3333, 0.1667, 0.1096], ["Ga", 0.5, 0.5, 0.1096], ["Ga", 0.6667, 0.8333, 0.1096], ["Ga", 0.5, 0.0, 0.1096], ["Ga", 0.6667, 0.3333, 0.1096], ["Ga", 0.8333, 0.6667, 0.1096], ["Ga", 0.8333, 0.1667, 0.1096], ["N", 0.1667, 0.6667, 0.1231], ["N", 0.3333, 1.0, 0.1231], ["N", 0.1667, 0.1667, 0.1231], ["N", 0.3333, 0.5, 0.1231], ["N", 0.5, 0.8333, 0.1231], ["N", 0.5, 0.3333, 0.1231], ["N", 0.6667, 0.6667, 0.1231], ["N", 0.8333, 1.0, 0.1231], ["N", 0.6667, 0.1667, 0.1231], ["N", 0.8333, 0.5, 0.1231], ["N", 0.0, 0.8333, 0.1231], ["N", 1.0, 0.3333, 0.1231], ["Ga", 0.1667, 0.6667, 0.1644], ["Ga", 0.3333, 1.0, 0.1644], ["Ga", 0.1667, 0.1667, 0.1644], ["Ga", 0.3333, 0.5, 0.1644], ["Ga", 0.5, 0.8333, 0.1644], ["Ga", 0.5, 0.3333, 0.1644], ["Ga", 0.6667, 0.6667, 0.1644], ["Ga", 0.8333, 1.0, 0.1644], ["Ga", 0.6667, 0.1667, 0.1644], ["Ga", 0.8333, 0.5, 0.1644], ["Ga", 0.0, 0.8333, 0.1644], ["Ga", 1.0, 0.3333, 0.1644], ["N", 0.0, 0.5, 0.1779], ["N", 0.1667, 0.8333, 0.1779], ["N", 0.0, 0.0, 0.1779], ["N", 0.1667, 0.3333, 0.1779], ["N", 0.3333, 0.6667, 0.1779], ["N", 0.3333, 0.1667, 0.1779], ["N", 0.5, 0.5, 0.1779], ["N", 0.6667, 0.8333, 0.1779], ["N", 0.5, 0.0, 0.1779], ["N", 0.6667, 0.3333, 0.1779], ["N", 0.8333, 0.6667, 0.1779], ["N", 0.8333, 0.1667, 0.1779], ["Ga", 0.0, 0.5, 0.2192], ["Ga", 0.1667, 0.8333, 0.2192], ["Ga", 0.0, 0.0, 0.2192], ["Ga", 0.1667, 0.3333, 0.2192], ["Ga", 0.3333, 0.6667, 0.2192], ["Ga", 0.3333, 0.1667, 0.2192], ["Ga", 0.5, 0.5, 0.2192], ["Ga", 0.6667, 0.8333, 0.2192], ["Ga", 0.5, 0.0, 0.2192], ["Ga", 0.6667, 0.3333, 0.2192], ["Ga", 0.8333, 0.6667, 0.2192], ["Ga", 0.8333, 0.1667, 0.2192], ["N", 0.1667, 0.6667, 0.2327], ["N", 0.3333, 1.0, 0.2327], ["N", 0.1667, 0.1667, 0.2327], ["N", 0.3333, 0.5, 0.2327], ["N", 0.5, 0.8333, 0.2327], ["N", 0.5, 0.3333, 0.2327], ["N", 0.6667, 0.6667, 0.2327], ["N", 0.8333, 1.0, 0.2327], ["N", 0.6667, 0.1667, 0.2327], ["N", 0.8333, 0.5, 0.2327], ["N", 0.0, 0.8333, 0.2327], ["N", 1.0, 0.3333, 0.2327], ["H", 0.3333, 1.0, 0.2543], ["H", 0.1667, 0.1667, 0.2543], ["H", 0.3333, 0.5, 0.2543], ["H", 0.5, 0.8333, 0.2543], ["H", 0.6667, 0.6667, 0.2543], ["H", 0.6667, 0.1667, 0.2543], ["H", 0.8333, 0.5, 0.2543], ["H", 0.0, 0.8333, 0.2543], ["H", 1.0, 0.3333, 0.2543], ["O", 0.1945, 0.8531, 0.9629], ["Ge", 0.6507, 0.147, 0.9471], ["Ta", 0.4921, 0.9949, 0.6686], ["O", 0.6775, 0.1714, 0.7465], ["Ge", 0.1253, 0.2727, 0.9272], ["O", 0.6515, 0.5402, 0.9706], ["O", 0.5962, 0.7304, 0.6284], ["O", 0.4235, 0.3223, 0.676], ["O", 0.8771, 0.8251, 0.7333], ["O", 0.417, 0.4127, 0.6281], ["O", 0.9955, 0.1103, 0.8043], ["O", 0.4342, 0.8509, 0.9182], ["O", 0.7806, 0.1109, 0.9611], ["Ge", 0.3117, 0.5403, 0.796], ["Ge", 0.7481, 0.5043, 0.8508], ["O", 0.9102, 0.2953, 0.8305], ["Ge", 0.0153, 0.8692, 0.6448], ["O", 0.1654, 0.4077, 0.9024], ["Ge", 0.8586, 0.7006, 0.9011], ["Ta", 0.5369, 0.1087, 0.7717], ["N", 0.1276, 0.4115, 0.7962], ["Ge", 0.4137, 0.7455, 0.8532], ["N", 0.2404, 0.2256, 0.9073], ["O", 0.0262, 0.5008, 0.9594], ["O", 0.8972, 0.5948, 0.6721], ["O", 0.4565, 0.9583, 0.6309], ["O", 0.7161, 0.3381, 0.8612], ["Ge", 0.5542, 0.6063, 0.8831], ["O", 0.0685, 0.5203, 0.7379], ["N", 0.6426, 0.1958, 0.8074], ["Ge", 0.0263, 0.7898, 0.8419], ["Ge", 0.5119, 0.7604, 0.9367], ["Ge", 0.5351, 0.4709, 0.7643], ["O", 0.3475, 0.2115, 0.9627], ["O", 0.9139, 0.0691, 0.7013], ["O", 0.6325, 0.1396, 0.9106], ["N", 0.6619, 0.4339, 0.6283], ["O", 0.7079, 0.6035, 0.7628], ["O", 0.1537, 0.3323, 0.6281], ["Ge", 0.3696, 0.2052, 0.9267], ["Ge", 0.4994, 0.2889, 0.644], ["O", 0.9532, 0.1443, 0.9178], ["Ge", 0.9791, 0.9577, 0.7101], ["N", 0.8495, 0.5889, 0.9306], ["O", 0.3997, 0.6828, 0.8185], ["O", 0.8986, 0.3516, 0.6843], ["Ge", 0.2529, 0.3497, 0.8795], ["Ta", 0.8112, 0.119, 0.7282], ["Ge", 0.4563, 0.6958, 0.6512], ["O", 0.3435, 0.9862, 0.6897], ["O", 0.6738, 0.1008, 0.6962], ["O", 0.3545, 0.1516, 0.6282], ["O", 0.0198, 0.0234, 0.6301], ["O", 0.6671, 0.3723, 0.7079], ["N", 0.5907, 0.1998, 0.6582], ["O", 0.015, 0.7644, 0.8825], ["O", 0.5228, 0.8407, 0.6739], ["Ge", 0.7365, 0.2134, 0.8418], ["Ta", 0.8404, 0.9757, 0.9362], ["O", 0.2679, 0.6252, 0.8719], ["O", 0.5688, 0.3271, 0.7704], ["Ge", 0.0066, 0.5712, 0.929], ["O", 0.1812, 0.7787, 0.8484], ["O", 0.8766, 0.4489, 0.7794], ["O", 0.5356, 0.3582, 0.9187], ["O", 0.8624, 0.1513, 0.6341], ["Ge", 0.3152, 0.8925, 0.9363], ["O", 0.1471, 0.2386, 0.6738], ["Ge", 0.1814, 0.6711, 0.7201], ["Ge", 0.7159, 0.2763, 0.6856], ["Ge", 0.4491, 0.7737, 0.7534], ["Ge", 0.756, 0.5764, 0.6523], ["O", 0.7511, 0.9649, 0.7481], ["O", 0.9247, 0.8795, 0.8474], ["O", 0.0677, 0.8776, 0.8071], ["O", 0.3148, 0.6601, 0.6297], ["O", 0.6629, 0.8303, 0.9609], ["O", 0.9624, 0.9895, 0.9642], ["Ge", 0.9993, 0.5167, 0.6665], ["Ge", 0.5943, 0.9909, 0.8896], ["O", 0.4101, 0.4582, 0.7882], ["O", 0.372, 0.68, 0.9606], ["O", 0.6588, 0.4693, 0.8179], ["O", 0.9781, 0.8688, 0.6794], ["O", 0.5653, 0.7134, 0.7501], ["O", 0.9154, 0.6053, 0.8368], ["Ge", 0.6768, 0.4453, 0.9425], ["O", 0.8512, 0.7278, 0.6297], ["O", 0.5002, 0.9248, 0.7738], ["O", 0.8599, 0.8447, 0.9151], ["O", 0.3749, 0.0635, 0.7489], ["O", 0.3667, 0.7784, 0.722], ["O", 0.1418, 0.8413, 0.6311], ["O", 0.9479, 0.2566, 0.7508], ["O", 0.9974, 0.5148, 0.8933], ["Ge", 0.1393, 0.6744, 0.8796], ["O", 0.7904, 0.8427, 0.7933], ["O", 0.5666, 0.7489, 0.8647], ["O", 0.9936, 0.4808, 0.6313], ["O", 0.5175, 0.6227, 0.9185], ["O", 0.3439, 0.0397, 0.9167], ["O", 0.1548, 0.0559, 0.7199], ["O", 0.1557, 0.6196, 0.6842], ["Ge", 0.0213, 0.1797, 0.6464], ["O", 0.4201, 0.4588, 0.8665], ["Ge", 0.0127, 0.4193, 0.7688], ["Ge", 0.7128, 0.3802, 0.7953], ["Ge", 0.2558, 0.9751, 0.7222], ["O", 0.3752, 0.5441, 0.6733], ["O", 0.6687, 0.915, 0.912], ["Ge", 0.9467, 0.9371, 0.8123], ["O", 0.4901, 0.0088, 0.9624], ["O", 0.458, 0.9162, 0.8634], ["O", 0.1418, 0.3172, 0.9616], ["O", 0.3014, 0.6337, 0.7673], ["O", 0.1646, 0.2807, 0.8475], ["O", 0.1707, 0.7311, 0.9174], ["O", 0.6511, 0.5895, 0.6789], ["Ge", 0.5565, 0.4401, 0.7005], ["Ge", 0.2994, 0.3816, 0.6565], ["N", 0.6911, 0.3121, 0.9615], ["Ge", 0.7464, 0.7836, 0.759], ["Ge", 0.0467, 0.2674, 0.822], ["O", 0.7242, 0.0805, 0.8628], ["N", 0.7112, 0.5972, 0.8778], ["O", 0.463, 0.4364, 0.7297], ["O", 0.1352, 0.7985, 0.7274]]}, "definitions": "The barrier for holes is the channel's valence edge less the insulator's, and that for electrons is the insulator's conduction edge less the channel's. By our own rule, the glass's valence edge passes over one filled level for every 20 anions, which in oxides usually puts it 0.2 to 0.7 eV under the highest, and with nitrogen can put it further. Its conduction edge passes over up to as many empty levels that are spread over fewer than ten atoms.", "notes_on_the_results": {"known_limit": "Against 12 measured cases on GaN and SiC, ten of this method's conduction edges were within about 0.8 eV, as often high as low. MgO's was about 3 eV too low, and that of an oxide of Al and Ti 1.5 eV too high. So a change in the barrier for electrons between insulators was no better than predicting none. "}, "run_times": ["r²SCAN and HSE06 on the channel's crystal (4 atoms): 11 s on 16 vCPUs (Intel Xeon).", "melt, quench and vibrations of the glass with PET-MAD, 6 runs (115 atoms): 1,172 to 1,412 s each on 4 vCPUs (Intel Xeon).", "r²SCAN relaxation of the glass in the DFT code, 6 runs (115 atoms): 197 to 1,191 s each on 16 vCPUs (AMD EPYC, Intel Xeon).", "levels of the glass in the DFT code, once with HSE06 and twice with dielectric-dependent PBE0, 6 runs (115 atoms): 576 to 759 s each on 16 vCPUs (Intel Xeon).", "melt and quench of the insulator on the channel with PET-MAD, 10 runs (295 atoms): 1,053 to 1,930 s each on 16 vCPUs (AMD EPYC, Intel Xeon).", "r²SCAN relaxation of the stack in the DFT code, 10 runs (385 atoms): 405 to 1,532 s each on 16 vCPUs (AMD EPYC, Intel Xeon)."]}